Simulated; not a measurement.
{"film": "amorphous In–Ga–Zn oxide (In:Ga:Zn = 3:1:1)", "defect": "one added H", "method": "Plane-wave PAW DFT in VASP 6.6.1, with the potentials In_d, Ga_d_GW, Zn, O and H, at 450 eV, in a periodic amorphous cell of about 72 metal atoms, made self-consistent at the one k-point (¼, ¼, ¼). Each run begins with a rough one in PBEsol, which in a charged cell gives a BRMIX warning, as it starts from neutral atoms. Every run is a single point at a structure that r²SCAN relaxed in our DFT code, in a cell that a learned potential had quenched. A defect's structure is a minimum from a search about one site. It needn't be the lowest there, nor its charge the stable one. The cell has one defect for about 100 O, and a uniform background cancels any charge. Its O are matched to the perfect film's by the least movement, which also names any vacant site, and a distance from the defect is from the nearest of that site and its H. r²SCAN and LAK are meta-GGAs, and HSE06 is a screened hybrid. A shift is a core electron's binding energy, as XPS sees it, less its element's mean in the perfect cell. An initial-state shift has no hole, and is that of the depth of r²SCAN's 1s level, for the metals too. A shift with the hole comes from the cost in total energy of taking an electron from one atom's O 1s, In 3d, Ga 2p or Zn 2p shell and out of the cell, while the valence electrons relax, without spin, and the atoms and the other core electrons are held. That cost less the 1s level's depth is set against its mean over eight O, or two atoms of that metal, drawn at random from the perfect cell, and the difference is added to the initial-state shift. A defect's cell is aligned with the perfect one on the levels of the half of the atoms that lie furthest from the defect. The atoms described are any hydroxyl's O, the nearest metal to any H on metal and, where electrons are trapped, the nearby metal or pair of metals whose spheres gain most s electrons in r²SCAN. Beside an H, those must also match the metals that hold the electrons in our DFT code. If that leaves no O or no metal, the most changed one is added, which is that within 4 Å whose 1s level the defect moves most, up or down. In, Ga and Zn count as bonded to O within 2.65, 2.35 and 2.5 Å, and to H within 2.45, 2.2 and 2.25, and H to O within 1.3.", "film's_making": "The film is modelled by 8 cubic, periodic and stoichiometric cells of 168 atoms, with no surface and no hydrogen of their own. A learned potential cooled each from a melt, at 10 K/ps from 1,900 to 700 K, at no pressure. r²SCAN relaxed the cells to zero pressure, though a cube keeps a shear stress of about 1 GPa, and aged them: it put a vacancy (neutral, and +2) or a proton at each O, or a hydride beside each metal atom, relaxed, undid that and relaxed again, and kept any form that was over 0.04 eV lower with no O–O or metal–metal bond. A wider search can still find lower ones. A sputtered or ALD film isn't made so, and its structure may differ.", "known_errors": "An initial-state shift can have the wrong sign beside a defect: in our first 450 or so defects, r²SCAN's hole added 0.4 to 1.0 eV at a hydroxyl, and took 0.3 to 1.0 eV from a metal with trapped electrons, 0.2 ± 0.1 from a hydride's metal and 0.1 ± 0.2 from an O beside a vacancy. Beside a charged defect that was alone, with no free carriers, the shifts would be roughly 0.2 eV higher for each positive charge and lower for each negative one, which can be 100% of them, and that isn't added. The few drawn atoms leave the zero of the shifts with a hole unsure by about 0.04 eV, or 8% of a shift of 0.5 eV. In five defects' cells, a cutoff of 600 eV or four k-points moved r²SCAN's shifts by at most 0.01 eV, or 2% of their mean size. Between gases, such shifts were within about 5% of those of PySCF with all electrons, though each metal had only two or three gases. No larger cell was tried, and no second code has repeated a film.", "lab_check": "Against hydroxyls' measured O 1s shifts in eight crystalline hydroxides and oxyhydroxides, r²SCAN's were 14% (0.16 eV) off on average, mostly too small, which passes our bar of 25%. LAK's and HSE06's were 12% off. In amorphous InGaZnO₄, ZnGa₂O₄ and ZnAl₂O₄, seven separations of O 1s from a metal's line, less the same in that metal's own oxide, were 92% (0.23 eV) off in r²SCAN, which misses that bar, though the sources themselves scatter by 0.1 to 0.3 eV. The shifts of metal–metal bonds in GaSe and InSe had the right sign and were 33% too small, but are too few for a test. No shift at a vacancy or a hydride was checked.", "series": "XPS shifts: added H atoms in amorphous In–Ga–Zn oxide (In:Ga:Zn = 3:1:1)", "cell": {"name": "cell 4, site 93", "atoms_with_no_defect": "In42 Ga14 Zn14 O98", "side_Å": 13.01, "film's_density_g/cm³": 6.27}, "charge": "+1", "hydrogen_is": "a hydroxyl", "atoms_within_4_Å_of_the_defect_or_described_below,_by_their_numbers_in_this_cell,_xyz_in_Å": "H 168: 0.00 0.00 0.00; O 101: 0.44 -0.85 -0.31; O 141: -0.85 1.43 0.33; In 22: -1.30 -2.19 -0.50; In 17: 0.58 -0.47 -2.49; O 107: 1.20 0.06 2.39; In 41: 2.38 -0.94 1.07; O 145: -1.47 0.33 -2.41; In 16: 0.52 2.00 1.98; O 152: -2.43 -1.24 1.04; O 93: 2.48 1.59 0.73; O 129: 1.92 1.21 -2.15; In 30: -1.65 2.34 -1.31; In 19: -2.56 1.10 1.61; O 133: -1.11 1.20 3.15; O 80: -0.72 -2.40 -2.55; Ga 48: 2.89 2.28 -0.95; O 165: -0.95 -3.80 0.78", "atoms": [{"line": "O 1s of atom 101", "is": "a hydroxyl's O", "neighbours_(and_how_many_O_each_metal_has)": "In at 2.20 Å (5 O), In at 2.21 Å (6 O), In at 2.38 Å (6 O); H at 1.009 Å", "from_the_defect_Å": 1.01, "in_the_perfect_film": "In at 2.09 Å (5 O), In at 2.11 Å (6 O), In at 2.14 Å (6 O)", "moved_from_there_Å": 0.38, "initial-state_shift_in_r²SCAN_eV": 1.12, "of_which_the_change_from_the_perfect_film_eV": 1.51, "shift_with_the_hole_eV": {"r²SCAN": 1.54, "LAK": 1.66, "HSE06": 1.56}}, {"line": "In 3d of atom 41", "is": "the most changed metal within 4 Å", "neighbours": "O at 2.03, 2.15, 2.16, 2.16, 2.38 and 2.55 Å; nearest metal Zn at 3.00 Å", "from_the_defect_Å": 2.77, "in_the_perfect_film": "O at 2.06, 2.14, 2.18, 2.19, 2.21 and 2.57 Å; nearest metal Zn at 2.94 Å", "moved_from_there_Å": 0.1, "initial-state_shift_in_r²SCAN_eV": 0.11, "of_which_the_change_from_the_perfect_film_eV": 0.32, "shift_with_the_hole_eV": {"r²SCAN": 0.08, "LAK": 0.06, "HSE06": 0.07}}], "other_atoms_within_4_Å": {"columns": "the atom (and its neighbours), its distance from the defect in Å, its initial-state shift in r²SCAN, and the change in that from the perfect film, in eV", "rows": ["O 141 (In3) 1.69 0.10 0.38", "In 22 (5 O) 2.59 0.54 0.28", "In 17 (6 O) 2.60 0.34 0.29", "O 107 (In3) 2.67 -0.31 0.09", "O 145 (In4) 2.84 0.30 0.07", "In 16 (6 O) 2.87 -0.03 0.09", "O 152 (In4) 2.92 0.29 0.03", "O 93 (In3Ga) 3.04 0.09 0.06", "O 129 (In3Ga) 3.12 0.00 0.05", "In 30 (5 O) 3.15 0.26 0.16", "In 19 (6 O) 3.22 -0.23 0.14", "O 133 (In4) 3.55 -0.49 0.00", "O 80 (In4) 3.57 0.44 0.28", "Ga 48 (4 O) 3.80 -0.22 0.01", "O 165 (In3Zn) 3.99 0.26 0.10"]}, "initial-state_shifts_in_r²SCAN_of_the_cell's_97_O_other_than_a_hydroxyl's": {"mean_change_from_the_perfect_film_of_the_9_within_4_Å_eV": 0.12, "greatest_eV": {"here": 0.79, "at_the_same_sites_in_the_perfect_film": 0.81}, "number_over_+0.8_eV": {"here": 0, "at_the_same_sites_in_the_perfect_film": 1}}, "rough_addition_to_the_shifts_beside_the_defect_if_it_were_alone,_with_no_background_or_free_carriers,_as_a_point_charge_in_the_film's_calculated_static_permittivity_eV": 0.18, "mean_seconds_for_one_hole_on_16_vCPUs,_with_the_last_two_starting_from_r²SCAN's_orbitals": {"the start in PBEsol": 318, "r²SCAN": 574, "LAK": 704, "HSE06": 3170}, "run_times": ["r²SCAN ground state, with core levels and field gradients, in VASP, 2 runs (168 to 169 atoms): 828 to 842 s each on 16 vCPUs (AMD EPYC).", "single points with a core hole in r²SCAN, then LAK, then HSE06, in VASP, 2 runs (169 atoms): 4,126 to 5,409 s each on 16 vCPUs (AMD EPYC, Intel Xeon).", "LAK ground state, with core levels and field gradients, in VASP (169 atoms): 605 s on 16 vCPUs (AMD EPYC).", "HSE06 ground state, with core levels and field gradients, in VASP (169 atoms): 3,170 s on 16 vCPUs (Intel Xeon)."]}